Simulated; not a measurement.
{"series": "Knocking Si, kicked with any ligands of its own, off α-cristobalite SiO₂(101) with 4.9 F per nm², along the normal, after a modification (6 in the cell, or 3.7 per nm²)", "what_changes": "the modifier, and with it the site", "about": "These values are gathered from the members' own records, and the series may have further members that aren't given here. A pair of members is compared in the methods that have both. The methods disagree on it if two put it in opposite orders, each by more than any stated margin, and it's otherwise too close to tell if one is within that margin. Signs are counted likewise. A percentage is null where the mean size is within the margin. Agreement between methods doesn't show that they're right.", "quantities": [{"quantity": "the least kick that takes it off, in eV", "methods_and_checks": ["Molecular dynamics in r²SCAN in VASP, on few k-points, with each threshold found to within 3%. Where surfaces are compared, each has one site, chosen for its few bonds to the host, and beside a foreign atom if any is. It needn't be the easiest site. A group's atoms all get the same velocity, and the threshold for a recoil of just one of them could be quite different. A sample was searched again in other functionals. Three thresholds in r²SCAN were checked against electron-beam damage. A threshold's largest part is the energy to free an atom, which was checked by 24 elements' cohesive energies, without zero-point or spin–orbit terms. In r²SCAN those are a mean of 0.36 eV (6%) off, and the differences between elements 0.51 eV (25%), of which 94% have the right sign. The three thresholds meet the marks that were set beforehand, and those differences miss theirs, of 20%. Neither check has a surface of this sort, so it's unchecked."], "members": [{"member": "O replaced by 2 F: SiF₃ from atom 65, with 1 bond to O", "note": "SiF₃O leaves.", "r²SCAN": 10.6}, {"member": "added HF: SiF₂(OH) from atom 97, with 1 bond to O", "r²SCAN": 13.1}]}, {"quantity": "the frozen removal energy, in eV", "methods_and_checks": ["In VASP, on few k-points. The energy to take the kicked atoms far away with every atom frozen, theirs and the slab's, as single points on the r²SCAN structure. The slab and the free atoms are each neutral, and each the lowest that a few starting spins led to. The other methods start from r²SCAN's electronic states, and only rVV10 has long-range dispersion. Nothing relaxes, so it's more than a desorption energy. It can't be measured."], "members": [{"member": "O replaced by 2 F: SiF₃ from atom 65, with 1 bond to O", "r²SCAN": 6.39, "r²SCAN+rVV10": 6.62, "PBEsol": 6.42, "RPBE": 5.59, "HSE06": 6.21}, {"member": "added HF: SiF₂(OH) from atom 97, with 1 bond to O", "r²SCAN": 6.7, "r²SCAN+rVV10": 6.95, "PBEsol": 6.78, "RPBE": 5.75, "HSE06": 6.5}], "agreement": {"margin": 0.1, "all methods": {"on_each_member's_sign": {"agree": 2, "disagree": 0}, "on_each_pair's_order": {"agree": 1, "disagree": 0}}, "r²SCAN+rVV10 against r²SCAN": {"on_each_member's_sign": {"agree": 2, "disagree": 0}, "on_each_pair's_order": {"agree": 1, "disagree": 0}, "mean_difference": 0.24, "mean_absolute_difference_as_percent_of_the_mean_size": 3.7, "mean_absolute_difference_in_changes_between_members_as_percent_of_their_mean_size": 6.5}, "PBEsol against r²SCAN": {"on_each_member's_sign": {"agree": 2, "disagree": 0}, "on_each_pair's_order": {"agree": 1, "disagree": 0}, "mean_difference": 0.055, "mean_absolute_difference_as_percent_of_the_mean_size": 0.8, "mean_absolute_difference_in_changes_between_members_as_percent_of_their_mean_size": 16.1}, "RPBE against r²SCAN": {"on_each_member's_sign": {"agree": 2, "disagree": 0}, "on_each_pair's_order": {"agree": 1, "disagree": 0}, "mean_difference": -0.875, "mean_absolute_difference_as_percent_of_the_mean_size": 13.4, "mean_absolute_difference_in_changes_between_members_as_percent_of_their_mean_size": 48.4}, "HSE06 against r²SCAN": {"on_each_member's_sign": {"agree": 2, "disagree": 0}, "on_each_pair's_order": {"agree": 1, "disagree": 0}, "mean_difference": -0.19, "mean_absolute_difference_as_percent_of_the_mean_size": 2.9, "mean_absolute_difference_in_changes_between_members_as_percent_of_their_mean_size": 6.5}}}]}